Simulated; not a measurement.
{"formula": "CsPbI3", "space_group": "Pnma", "property": "an insulator's optical gap, which is its quasiparticle gap less the exciton's binding", "method": {"name": "G₀W₀ with the Wannier–Mott model, starting from the crystal as relaxed in r²SCAN+rVV10", "program": "dft", "as_run": ["Optical gap by G₀W₀, with the Wannier–Mott model in place of the Bethe–Salpeter equation, in the DFT code, from r²SCAN's states on its structure from r²SCAN+rVV10. Spin–orbit coupling, phonons and the ions' screening are left out."], "by_quantity": ["optical gap: G₀W₀ and the Wannier–Mott model, for the lowest exciton, which may be dark or indirect; with the binding by the Wannier–Mott model"], "in_general": "The lowest singlet exciton's binding energy is taken off G₀W₀'s gap from r²SCAN, which copper can make 1 eV too low. Spin–orbit coupling, phonons and the ions' screening are left out. The result missed 45 measured optical gaps above 3 eV by 0.4 eV on average, against HSE06's 0.8. It was 0.3 eV too high in d⁰ and f⁰ oxides under 5 eV, probably partly because our basis is incomplete, and averaged 0.3 too low above 5 eV. The DFT code calculates the quasiparticle levels and solves the equation. Our own scripts extrapolate both in k-points and basis, subtract the binding from the gap, and use the Wannier–Mott formula for an exciton that is too wide.", "caveats": ["No parameter was fitted to measurement, but r²SCAN is G₀W₀'s usual start here because it came nearest to measured gaps in tests, which may have included this crystal.", "Two forms have this group. This is the black perovskite, and the yellow form is calculated apart."]}, "notes": ["Optical gap by G₀W₀, with the Wannier–Mott model in place of the Bethe–Salpeter equation, in the DFT code, from r²SCAN's states on its structure from r²SCAN+rVV10. Spin–orbit coupling, phonons and the ions' screening are left out."], "structure": {"cell": {"a": 9.057, "b": 12.462, "c": 8.275}, "sites": [["Cs", "4c", 0.09, 0.25, 0.4608], ["Pb", "4a", 0, 0, 0], ["I", "4c", 0.4975, 0.25, 0.5826], ["I", "8d", 0.1898, 0.5392, 0.6788]], "relaxed_in": "r²SCAN+rVV10", "starting_structure": "a measured one from the Crystallography Open Database"}, "values": {"optical_gap_by_G₀W₀_and_the_Wannier–Mott_model_in_eV": "2.97 (with the binding by the Wannier–Mott model)", "energy_of_the_lowest_direct_exciton_by_G₀W₀_and_the_Wannier–Mott_model_in_eV": 2.97, "excess_of_the_least_direct_gap_over_the_band_gap_by_G₀W₀_before_the_exciton_in_eV": 0, "binding_energy_of_the_exciton_that_the_optical_gap_counts_in_eV": "0.08 (by the Wannier–Mott model)", "band_gap_by_G₀W₀_before_the_exciton_in_eV": 3.05, "is_found_to_have_a_dark_or_weak_lowest_exciton_with_no_bright_line_within_0.4_eV_(counted_as_no_if_its_brightness_isn't_calculated)": false}, "notes_on_the_results": {"notes": ["Band gap by G₀W₀: 3.05 eV, direct, at Γ.", "The bands' curvature at r²SCAN's least direct gap suggests an exciton with a radius of 18 Å, too wide for the equation's k-meshes, so the equation wasn't tried. The Wannier–Mott model stands in, with r²SCAN's masses and an electronic permittivity of 4.98 by perturbation theory. It gives a binding energy of 0.08 eV. The exciton's brightness isn't calculated.", "Optical gap: 2.97 eV, with a numerical error of about 0.07 eV.", "Spin–orbit coupling narrows r²SCAN's gap by 1.08 eV, which isn't included."], "on_the_method": {"caveats": ["The bands' curvature at r²SCAN's least direct gap suggests an exciton with a radius of 18 Å, too wide for the equation's k-meshes, so the equation wasn't tried. The Wannier–Mott model stands in, with r²SCAN's masses and an electronic permittivity of 4.98 by perturbation theory. It gives a binding energy of 0.08 eV."], "uncertainty_of_the_calculation": {"optical gap": "0.07 eV"}}}, "run_times": {"this_calculation": ["G₀W₀@r²SCAN quasiparticle energies with their ground state, 2 runs (20 atoms): 53 s (1 k-point, 2,446 bands, 105 eV screening cutoff) and 91 s (4 k-points, 2,269 bands, 100 eV screening cutoff) on 16 vCPUs (AMD EPYC).", "G₀W₀@r²SCAN quasiparticle energies with their ground state, 3 runs (20 atoms): from 93 s (8 k-points, 2,269 bands, 100 eV screening cutoff) to 6.3 min (1 k-point, 9,055 bands, 260 eV screening cutoff) on 60 vCPUs (AMD EPYC), summing to 12 min.", "G₀W₀@r²SCAN quasiparticle energies with their ground state (20 atoms, 1 k-point, 2,269 bands, 100 eV screening cutoff): 80 s on 4 vCPUs (Intel Xeon).", "r²SCAN+rVV10 single point with band energies (20 atoms, 18 k-points, bands at 1 k-point): 32 s on 4 vCPUs (Intel Xeon).", "r²SCAN single point (20 atoms, 18 k-points): 33 s on 4 vCPUs (Intel Xeon).", "r²SCAN single point (20 atoms, 54 k-points): 19 s on 16 vCPUs (AMD EPYC).", "r²SCAN single point with band energies, 2 runs (20 atoms): 37 s (18 k-points, bands at 47 k-points) and 41 s (54 k-points, bands at 53 k-points) on 16 vCPUs (AMD EPYC).", "r²SCAN single point with band energies (20 atoms, 18 k-points, bands at 4 k-points): 46 s on 4 vCPUs (Intel Xeon).", "r²SCAN DFPT permittivity and Born charges with their ground state (20 atoms, 24 k-points, 480-point k-mesh for the field's response in a reduced basis): 9.2 min on 16 vCPUs (AMD EPYC).", "r²SCAN+SOC single point with band energies (20 atoms, 18 k-points, with a search for the band edges over many further k-points): 52 s on 16 vCPUs (AMD EPYC).", "Together these used 16 vCPU-hours."]}}